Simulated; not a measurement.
{"formula": "ZrRhCu4", "space_group": "F-43m", "property": "plasma frequency and Fermi velocity", "method": {"name": "r²SCAN", "program": "The DFT code and BoltzTraP2 26.3.1", "known_error": "In our tests on 28 metals, its plasma frequencies missed the measured ones by 13% in the median and were mostly too high, most of all in the magnets Fe and FeSn, at 1.7 and 2.6 times the measured."}, "notes": ["BoltzTraP2 interpolated the bands from 560 irreducible k-points. The sums over the Fermi surface are at 300 K, without spin–orbit coupling. The plasma frequency is Drude's, unscreened. All electrons are taken to have one mean free path λ, which isn't calculated. Correlations that make electrons heavier are left out."], "structure": {"cell": {"a": 6.825}, "sites": [["Zr", "4a", 0, 0, 0], ["Rh", "4c", 0.25, 0.25, 0.25], ["Cu", "16e", 0.6244, 0.6244, 0.6244]], "relaxed_in": "r²SCAN", "starting_structure": "a calculated one from the Alexandria database"}, "values": {"plasma_frequency_eV": 3.74, "rms_fermi_velocity_1e5_m_per_s": 3.13, "resistivity_times_mean_free_path_1e-16_ohm_m2": 11.8}, "ground_state": {"method": "r²SCAN", "program": "dft", "energy_above_hull_meV_per_atom": 0, "magnetic_order": "none"}, "notes_on_the_results": {"notes": ["On their own k-mesh, these sums have 0.72 states per eV and atom at the Fermi level."]}, "run_times": {"this_property": ["r²SCAN single point with band energies, 6 runs (6 atoms, 8×8×8 k-mesh): from 12 s (bands at 104 k-points) to 30 s (bands at 320 k-points) on 4 vCPUs (AMD EPYC), summing to 2.1 min.", "r²SCAN single point with band energies (6 atoms, 8×8×8 k-mesh, bands at 560 k-points): 14 s on 16 vCPUs (AMD EPYC).", "BoltzTraP2, band interpolation and Boltzmann transport, 4 runs (6 atoms, 4 bands): from 5 s (45 irreducible k-points) to 10 s (560 irreducible k-points) on 4 vCPUs (AMD EPYC), summing to 27 s.", "Together these used 14 vCPU-minutes."]}}